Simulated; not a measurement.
{"formula": "C36H30N4", "space_group": "P-1", "property": "orbital make-up of the electronic states", "method": {"name": "r²SCAN+rVV10, with Löwdin's projections of the states", "program": "our DFT code", "known_error": "In our tests on 61 crystals, our DFT code and VASP agreed within 0.05 eV on a centre and 1 point on a share nine times in ten, but another choice of orbitals often changes a share by 10 to 60% of itself, and typically moves a centre by 0.1 eV, or by 0.3 for an early metal's d and 0.7 for a metal's p."}, "notes": ["Our DFT code projects the states on free atoms' orbitals, made orthogonal by Löwdin's method, and our own script averages over energy, so counts and shares are approximate.", "A shell's centre is the mean energy of the middle 80% of its filled states, over all its element's atoms, and its marks are the means around their 10% and 90% points. Its count includes its share of the bonds, so a formally empty shell has one too.", "What a shell has below the lowest energy that is counted, as in the 2s bands of N, O and F, is left out, so its count can be short.", "Energies are from the valence-band top, and states are counted down to −12 eV. A shell may have gaps between its marks, so its centre is a mean and needn't be a level. Weight in a distant band can pull a mark far out, and the centre too.", "The shares of the highest filled and the lowest empty state are means over any states that are degenerate with them. Those within 0.3 eV can differ, since a flatter band nearby can outweigh that state.", "The rest of the states lies in shells that aren't named, such as most elements' outer s, or in no orbital, as between the atoms."], "caution": "The crystal's structure or ground state is in some doubt; see the notes after the results.", "structure": {"cell": {"a": 6.779, "b": 9.393, "c": 10.614, "alpha": 96.45, "beta": 97.2, "gamma": 94.26}, "sites": [["C", "2i", -0.0071, 0.2006, 0.0557], ["C", "2i", 0.0216, 0.4406, 0.616], ["C", "2i", 0.071, 0.6445, 0.4994], ["C", "2i", 0.0901, 0.5798, 0.6157], ["C", "2i", 0.123, 0.8535, 0.3846], ["C", "2i", 0.1416, 0.7875, 0.4984], ["C", "2i", 0.2101, 0.2617, 0.0575], ["C", "2i", 0.2164, 0.3594, 0.9521], ["C", "2i", 0.2376, 0.8746, 0.6096], ["C", "2i", 0.2901, 0.3395, 0.1899], ["C", "2i", 0.2989, 0.2606, 0.2945], ["C", "2i", 0.3403, 0.138, 0.0275], ["C", "2i", 0.3592, 0.4846, 0.2117], ["C", "2i", 0.3804, 0.3219, 0.4179], ["C", "2i", 0.3937, 0.241, 0.5243], ["C", "2i", 0.4444, 0.5511, 0.3337], ["C", "2i", 0.4564, 0.4686, 0.4382], ["C", "2i", 0.4772, 0.3017, 0.6438], ["H", "2i", 0.0205, 0.874, 0.8734], ["H", "2i", 0.0367, 0.3921, 0.7041], ["H", "2i", 0.0638, 0.857, 0.0385], ["H", "2i", 0.1023, 0.7126, 0.9247], ["H", "2i", 0.1613, 0.6436, 0.7033], ["H", "2i", 0.1186, 0.4463, 0.9625], ["H", "2i", 0.1666, 0.294, 0.8604], ["H", "2i", 0.2444, 0.1477, 0.2803], ["H", "2i", 0.2878, 0.0813, 0.9323], ["H", "2i", 0.3377, 0.0608, 0.0968], ["H", "2i", 0.3364, 0.1286, 0.5083], ["H", "2i", 0.3672, 0.4074, 0.9492], ["H", "2i", 0.3498, 0.5501, 0.1337], ["H", "2i", 0.496, 0.1796, 0.0295], ["H", "2i", 0.486, 0.2373, 0.7228], ["N", "2i", 0.1083, 0.9081, 0.2916], ["N", "2i", 0.3193, 0.9474, 0.6992]], "relaxed_in": "r²SCAN+rVV10", "starting_structure": "a measured one from the Crystallography Open Database"}, "values": {"filled_shells": {"C 2p": {"electrons_per_atom": 2.8, "centre_eV": -4.94, "lower_mark_eV": -9.6, "upper_mark_eV": -1.8}, "H 1s": {"electrons_per_atom": 0.7, "centre_eV": -5.05, "lower_mark_eV": -9.1, "upper_mark_eV": -2.7}, "N 2p": {"electrons_per_atom": 3.4, "centre_eV": -3.94, "lower_mark_eV": -5.0, "upper_mark_eV": -2.5}}, "shares_within_0.3_eV_of_the_valence_band_top_percent": {"C 2p": 96, "N 2p": 3, "the rest": 1}, "shares_within_0.3_eV_of_the_conduction_band_bottom_percent": {"C 2p": 74, "N 2p": 25, "the rest": 1}, "shares_of_the_highest_filled_state_percent": {"C 2p": 98, "N 2p": 1, "the rest": 1}, "shares_of_the_lowest_empty_state_percent": {"C 2p": 75, "N 2p": 24, "the rest": 1}}, "ground_state": {"method": "r²SCAN+rVV10", "program": "our DFT code", "energy_above_hull_meV_per_atom": 197, "magnetic_order": "none"}, "notes_on_the_results": {"notes": ["The remaining notes are on the crystal's structure and ground state.", "Its volume ends 8% smaller than in the measured structure from which it began. The calculation leaves out thermal and zero-point expansion.", "In our tests on crystals of molecules, so narrow a gap in r²SCAN+rVV10 was typically 25 to 40% narrower than HSE06's, which may itself be too narrow."]}, "run_times": {"this_property": ["Our DFT code, r²SCAN+rVV10 single point with density of states (70 atoms, 60 k-points, 324-point k-mesh for the density of states): 2.4 min on 16 vCPUs (AMD EPYC)."]}}